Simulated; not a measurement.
{"material": "amorphous Sn₂₈Zn₂₇In₂₃Mg₂₂ oxide", "family": "amorphous oxide semiconductors", "design": {"base": "Zn", "second": "Sn", "second_percent": 28, "third": "In", "third_percent": 23, "fourth": "Mg", "fourth_percent": 22}, "nominal_atomic_percent": {"In": 9.6, "Mg": 9.19, "O": 58.25, "Sn": 11.69, "Zn": 11.27}, "method": "One cell of this glass, which learned potentials quenched from the melt and DFT then relaxed. One cell's values scatter about the glass's. Springs kept the hot anions from pairing. So fast a quench leaves more disorder than a real glass has, and the composition may really crystallise or unmix. VASP then calculated the cells in r²SCAN+rVV10 at one k-point, without spin. A cell counts as relaxed if no force is over 0.15 eV/Å. A learned potential proposes how the ions follow a strain or a field, and directions in which it slides are pinned. That can leave one cell's modulus a fifth too high. The moduli are Voigt's averages, an upper bound. Neighbours are counted within 1.32 times the cation's usual distance to its three nearest anions, and their means are over the cations. The mean bond length averages each kind of bond's median. The formation energy is from the elements' crystals and molecules, whose runs had their own cutoff and k-meshes, with no correction. The electrons' responses are plain r²SCAN's. The spectrum is of independent electrons on a finer mesh, with the empty bands raised by HSE06's shift. Tauc's line is fitted where α is 30,000 to 200,000 per cm, and no gap is given where it ends well below the cells' lowest transitions. The index is at 633 nm, from ε∞ in a finite field, with that spectrum's dispersion.", "check_against_measurements": {"summary": "Against measurements on dense films and bulk glasses of oxides and oxynitrides, this method's mean error, and its root-mean-square error in a change, were: density 1% low and 5% (45 cases); Young's modulus 18% low and 21% (29 cases); index 1% high and 3% (34 cases); dielectric constant κ 3% low and 37% (76 cases); Tauc gap 13% low and 23% (31 cases, and 1 with no value). Over amorphous materials of all sorts, they were 1% high and 2% for 50 bond lengths, and 1% high and 13% for 53 coordination numbers. No formation energy or thermal conductivity was compared.", "properties": {"density": {"bar": "met", "least_change_taken_as_resolved": "12%"}, "Young's modulus": {"bar": "missed, with an error in a change of 21% (23% among films), against a bar of 11% and 64% for predicting no change", "least_change_taken_as_resolved": "26%"}, "refractive index": {"bar": "missed, with an error in a change of 4.1% among films, against a bar of 3.5% and 19% for predicting no change", "least_change_taken_as_resolved": "7%"}, "dielectric constant κ": {"bar": "missed, with an error in a change of 37% (45% among films), against a bar of 15% and 90% for predicting no change", "least_change_taken_as_resolved": "57%"}, "mean bond length": {"bar": "missed, with an error in a change of 2.7% among films, against a bar of 2% and 22% for predicting no change", "least_change_taken_as_resolved": "4%"}, "mean coordination number": {"bar": "missed, with an error in a change of 13% (15% among films), against a bar of 10% and 69% for predicting no change", "least_change_taken_as_resolved": "17%"}}}, "atoms_in_the_cell": {"In": 10, "Mg": 9, "O": 59, "Sn": 12, "Zn": 11}, "density_g_per_cm3": 5.937, "youngs_modulus_gpa": 118.118, "mean_coordination": 5.19, "mean_bond_length_angstrom": 2.08, "formation_energy_ev_per_atom": -1.915, "bulk_modulus_gpa": 102.867, "shear_modulus_gpa": 45.13, "failures": [], "structure_from_the_learned_potential": {"cubic_cell_side_angstrom": 10.77, "positions_angstrom": {"In": [[2.673, 7.934, 7.809], [8.471, 10.297, 6.834], [0.433, 1.779, 4.159], [5.978, 10.417, 4.562], [9.595, 7.031, 6.283], [4.427, 4.81, 8.281], [10.684, 3.513, 0.552], [6.459, 4.811, 5.706], [10.511, 7.208, 2.507], [0.627, 5.448, 8.61]], "Mg": [[0.571, 9.831, 5.886], [2.305, 4.095, 3.085], [4.36, 1.285, 2.707], [5.52, 7.252, 10.373], [3.838, 9.668, 0.168], [9.672, 2.454, 6.917], [1.677, 3.415, 6.84], [5.303, 2.315, 10.705], [9.876, 4.615, 3.808]], "O": [[2.474, 4.722, 7.951], [3.649, 2.177, 0.901], [7.837, 3.422, 7.164], [9.797, 3.16, 5.03], [6.281, 0.72, 2.682], [9.978, 0.522, 5.589], [4.937, 0.57, 7.791], [9.218, 6.473, 4.176], [1.685, 0.107, 4.533], [1.121, 2.665, 2.206], [0.634, 10.647, 1.843], [4.06, 6.698, 6.962], [9.33, 6.05, 8.098], [4.119, 3.163, 3.31], [8.189, 0.832, 0.564], [9.789, 9.497, 10.416], [4.223, 5.786, 10.098], [2.391, 1.666, 7.278], [9.205, 3.891, 2.075], [9.208, 1.132, 3.12], [6.474, 3.505, 1.246], [5.874, 3.288, 9.078], [7.142, 1.082, 5.838], [2.125, 10.419, 10.163], [1.639, 7.357, 9.523], [1.971, 9.825, 7.317], [7.107, 6.01, 10.177], [1.434, 7.928, 1.437], [6.785, 8.857, 10.655], [4.974, 5.762, 4.248], [8.853, 3.917, 10.201], [4.115, 7.856, 1.01], [7.145, 6.859, 5.532], [3.258, 10.488, 1.982], [7.823, 9.345, 4.851], [6.325, 5.728, 7.641], [0.743, 1.866, 10.294], [5.012, 3.425, 6.475], [7.06, 8.822, 7.783], [1.133, 5.067, 10.738], [5.285, 0.281, 10.614], [2.825, 7.962, 3.981], [4.842, 9.213, 5.899], [0.995, 6.781, 6.595], [0.039, 3.641, 7.815], [0.19, 8.72, 4.041], [1.924, 3.24, 4.908], [6.786, 6.092, 2.302], [4.286, 0.839, 4.726], [3.492, 5.525, 2.09], [5.822, 8.561, 3.188], [7.493, 0.635, 8.491], [0.861, 5.548, 3.416], [9.933, 8.892, 6.898], [9.403, 6.519, 0.871], [7.042, 3.737, 4.057], [8.751, 8.712, 2.336], [4.483, 8.632, 9.118], [10.162, 0.804, 8.151]], "Sn": [[6.247, 2.052, 7.457], [7.565, 7.643, 3.644], [5.532, 4.401, 2.814], [2.636, 6.374, 0.37], [4.347, 7.235, 2.952], [7.988, 5.066, 0.946], [1.335, 0.705, 8.585], [5.973, 10.045, 9.006], [1.969, 1.17, 0.97], [1.83, 9.518, 3.069], [5.754, 7.702, 6.778], [7.847, 4.809, 8.683]], "Zn": [[8.183, 2.136, 4.562], [3.758, 2.632, 5.185], [9.528, 10.49, 1.45], [9.101, 0.551, 9.702], [3.527, 0.063, 6.393], [0.79, 8.866, 10.516], [1.645, 6.611, 4.846], [9.391, 10.115, 3.983], [6.658, 10.346, 1.174], [7.815, 2.083, 1.996], [8.535, 8.06, 0.049]]}}, "structure_relaxed_by_dft": {"cubic_cell_side_angstrom": 10.76, "positions_angstrom": {"In": [[2.681, 7.932, 7.804], [8.458, 10.285, 6.833], [0.433, 1.768, 4.154], [5.978, 10.412, 4.552], [9.589, 7.027, 6.274], [4.422, 4.807, 8.267], [10.668, 3.507, 0.542], [6.464, 4.8, 5.698], [10.512, 7.192, 2.502], [0.625, 5.458, 8.604]], "Mg": [[0.572, 9.812, 5.891], [2.302, 4.085, 3.074], [4.363, 1.282, 2.706], [5.519, 7.255, 10.361], [3.832, 9.659, 0.176], [9.654, 2.454, 6.913], [1.665, 3.425, 6.831], [5.29, 2.318, 10.688], [9.879, 4.603, 3.801]], "O": [[2.467, 4.712, 7.963], [3.647, 2.164, 0.915], [7.824, 3.431, 7.145], [9.788, 3.158, 5.03], [6.288, 0.728, 2.681], [9.975, 0.518, 5.587], [4.92, 0.573, 7.776], [9.209, 6.455, 4.167], [1.696, 0.097, 4.548], [1.115, 2.658, 2.202], [0.636, 10.636, 1.86], [4.048, 6.688, 6.937], [9.317, 6.057, 8.093], [4.107, 3.156, 3.306], [8.186, 0.839, 0.565], [9.779, 9.483, 10.397], [4.225, 5.788, 10.087], [2.384, 1.678, 7.278], [9.192, 3.877, 2.075], [9.209, 1.125, 3.116], [6.46, 3.514, 1.233], [5.876, 3.287, 9.069], [7.127, 1.08, 5.835], [2.121, 10.405, 10.158], [1.643, 7.347, 9.512], [1.965, 9.819, 7.321], [7.108, 6.023, 10.169], [1.439, 7.923, 1.434], [6.777, 8.856, 10.642], [4.972, 5.753, 4.25], [8.837, 3.913, 10.191], [4.116, 7.851, 1.012], [7.138, 6.849, 5.518], [3.26, 10.474, 1.99], [7.821, 9.331, 4.851], [6.316, 5.732, 7.638], [0.748, 1.865, 10.283], [5.005, 3.428, 6.467], [7.045, 8.816, 7.772], [1.134, 5.06, 10.736], [5.274, 0.286, 10.602], [2.831, 7.949, 3.981], [4.846, 9.209, 5.89], [0.993, 6.779, 6.596], [0.024, 3.645, 7.819], [0.199, 8.697, 4.049], [1.915, 3.239, 4.901], [6.779, 6.09, 2.306], [4.284, 0.842, 4.712], [3.497, 5.514, 2.09], [5.821, 8.559, 3.19], [7.479, 0.639, 8.481], [0.871, 5.535, 3.407], [9.924, 8.883, 6.903], [9.397, 6.505, 0.872], [7.018, 3.71, 4.045], [8.759, 8.706, 2.336], [4.469, 8.624, 9.113], [10.148, 0.805, 8.143]], "Sn": [[6.233, 2.051, 7.45], [7.565, 7.635, 3.637], [5.517, 4.394, 2.808], [2.636, 6.366, 0.373], [4.353, 7.228, 2.95], [7.974, 5.063, 0.948], [1.331, 0.705, 8.582], [5.957, 10.042, 8.991], [1.963, 1.163, 0.975], [1.837, 9.502, 3.076], [5.748, 7.689, 6.762], [7.84, 4.813, 8.675]], "Zn": [[8.174, 2.125, 4.555], [3.752, 2.634, 5.186], [9.526, 10.472, 1.439], [9.086, 0.564, 9.693], [3.501, 0.076, 6.366], [0.787, 8.847, 10.494], [1.652, 6.592, 4.846], [9.389, 10.099, 3.979], [6.651, 10.34, 1.17], [7.827, 2.102, 1.988], [8.522, 8.041, 0.029]]}}, "run_times": ["melt and quench on the learned potential PET-MAD-S 1.6 (with VASP's single points, to correct its pressure), 6 runs (101 to 105 atoms): 2,842 to 4,666 s each on 16 vCPUs (AMD EPYC, Intel Xeon).", "r²SCAN+rVV10 relaxation in VASP, 6 runs (101 to 105 atoms): 776 to 3,178 s each on 16 vCPUs (AMD EPYC).", "r²SCAN response to a field in VASP, 4 runs (101 to 105 atoms): 1,561 to 3,507 s each on 16 vCPUs (AMD EPYC, Intel Xeon).", "r²SCAN+rVV10 force constants in VASP, 4 runs (101 to 105 atoms): 1,398 to 1,858 s each on 16 vCPUs (AMD EPYC).", "r²SCAN+rVV10 elastic constants in VASP, 6 runs (101 to 105 atoms): 2,602 to 3,769 s each on 16 vCPUs (AMD EPYC).", "HSE06 levels in VASP, 4 runs (101 to 105 atoms): 259 to 327 s each on 16 vCPUs (AMD EPYC, Intel Xeon).", "r²SCAN optical spectrum in VASP, 4 runs (101 to 105 atoms): 1,394 to 3,204 s each on 16 vCPUs (AMD EPYC)."]}